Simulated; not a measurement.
{"material": "amorphous Hf₃₉Al₃₈Zr₂₃ oxide", "family": "amorphous high-κ oxides", "design": {"base": "Hf", "second": "Zr", "second_percent": 23, "third": "Al", "third_percent": 38, "fourth": null, "fourth_percent": 0, "nitrogen": 0}, "nominal_atomic_percent": {"Al": 13.52, "Hf": 13.88, "O": 64.41, "Zr": 8.19}, "method": "One cell of this glass, which learned potentials quenched from the melt and DFT then relaxed. One cell's values scatter about the glass's. Springs kept the hot anions from pairing. So fast a quench leaves more disorder than a real glass has, and the composition may really crystallise or unmix. VASP then calculated the cells in r²SCAN+rVV10 at one k-point, without spin. A cell counts as relaxed if no force is over 0.15 eV/Å. A learned potential proposes how the ions follow a strain or a field, and directions in which it slides are pinned. That can leave one cell's modulus a fifth too high. The moduli are Voigt's averages, an upper bound. Neighbours are counted within 1.32 times the cation's usual distance to its three nearest anions, and their means are over the cations. The mean bond length averages each kind of bond's median. The formation energy is from the elements' crystals and molecules, whose runs had their own cutoff and k-meshes, with no correction. The electrons' responses are plain r²SCAN's. The spectrum is of independent electrons on a finer mesh, with the empty bands raised by HSE06's shift. Tauc's line is fitted where α is 30,000 to 200,000 per cm, and no gap is given where it ends well below the cells' lowest transitions. The index is at 633 nm, from ε∞ in a finite field, with that spectrum's dispersion.", "check_against_measurements": {"summary": "Against measurements on dense films and bulk glasses of oxides and oxynitrides, this method's mean error, and its root-mean-square error in a change, were: density 1% low and 5% (45 cases); Young's modulus 18% low and 21% (29 cases); index 1% high and 3% (34 cases); dielectric constant κ 3% low and 37% (76 cases); Tauc gap 13% low and 23% (31 cases, and 1 with no value). Over amorphous materials of all sorts, they were 1% high and 2% for 50 bond lengths, and 1% high and 13% for 53 coordination numbers. No formation energy or thermal conductivity was compared.", "properties": {"density": {"bar": "met", "least_change_taken_as_resolved": "12%"}, "Young's modulus": {"bar": "missed, with an error in a change of 21% (23% among films), against a bar of 11% and 64% for predicting no change", "least_change_taken_as_resolved": "26%"}, "refractive index": {"bar": "missed, with an error in a change of 4.1% among films, against a bar of 3.5% and 19% for predicting no change", "least_change_taken_as_resolved": "7%"}, "dielectric constant κ": {"bar": "missed, with an error in a change of 37% (45% among films), against a bar of 15% and 90% for predicting no change", "least_change_taken_as_resolved": "57%"}, "Tauc gap": {"bar": "missed, with an error in a change of 23%, against a bar of 9% and 39% for predicting no change", "least_change_taken_as_resolved": "26%"}, "mean bond length": {"bar": "missed, with an error in a change of 2.7% among films, against a bar of 2% and 22% for predicting no change", "least_change_taken_as_resolved": "4%"}, "mean coordination number": {"bar": "missed, with an error in a change of 13% (15% among films), against a bar of 10% and 69% for predicting no change", "least_change_taken_as_resolved": "17%"}}}, "atoms_in_the_cell": {"Al": 14, "Hf": 14, "O": 65, "Zr": 8}, "density_g_per_cm3": 6.407, "youngs_modulus_gpa": 148.244, "mean_coordination": 5.75, "mean_bond_length_angstrom": 2.018, "formation_energy_ev_per_atom": -3.534, "bulk_modulus_gpa": 130.869, "shear_modulus_gpa": 56.529, "failures": [], "structure_from_the_learned_potential": {"cubic_cell_side_angstrom": 10.646, "positions_angstrom": {"Al": [[9.556, 8.882, 9.615], [9.58, 4.05, 7.464], [7.875, 4.749, 4.895], [4.53, 10.139, 5.273], [10.634, 6.233, 4.185], [10.403, 9.08, 3.701], [9.565, 3.628, 2.714], [1.207, 1.762, 2.089], [6.569, 1.851, 1.905], [7.905, 2.69, 9.779], [0.71, 6.686, 9.102], [4.152, 10.143, 1.764], [6.343, 4.931, 7.014], [2.138, 4.897, 0.571]], "Hf": [[5.021, 0.855, 9.765], [0.65, 2.673, 9.928], [3.688, 1.71, 3.75], [5.4, 4.411, 3.015], [1.079, 8.193, 1.142], [9.979, 1.902, 5.002], [5.283, 4.497, 10.353], [4.086, 7.067, 1.511], [3.163, 4.835, 7.889], [8.605, 7.15, 7.188], [2.234, 7.578, 6.214], [9.197, 0.266, 1.519], [2.187, 9.803, 9.304], [5.319, 6.996, 5.202]], "O": [[10.214, 7.287, 10.492], [7.669, 0.801, 2.935], [6.852, 1.689, 8.74], [0.116, 1.312, 0.658], [10.292, 7.357, 2.878], [5.352, 6.719, 10.489], [9.216, 10.317, 8.417], [1.86, 9.306, 7.3], [5.454, 0.725, 1.123], [10.129, 1.931, 2.854], [0.52, 8.392, 5.203], [3.275, 5.126, 9.852], [6.002, 4.845, 5.239], [9.495, 2.976, 8.923], [1.542, 2.204, 4.01], [3.519, 3.839, 3.707], [10.626, 3.573, 6.126], [8.319, 1.119, 6.022], [8.5, 8.987, 6.311], [0.167, 4.625, 3.467], [9.691, 5.651, 8.227], [0.443, 9.591, 10.347], [8.607, 3.332, 4.192], [0.614, 1.022, 6.415], [0.633, 5.04, 10.102], [9.044, 6.244, 5.065], [9.877, 10.486, 4.685], [2.938, 3.452, 6.319], [3.482, 0.863, 5.581], [8.674, 9.198, 3.024], [5.578, 2.396, 3.411], [2.911, 8.715, 1.926], [6.758, 8.176, 4.295], [7.985, 4.333, 6.716], [2.057, 6.38, 1.518], [6.198, 9.784, 9.087], [4.548, 2.711, 9.993], [4.192, 4.943, 1.44], [5.443, 8.7, 1.482], [6.292, 3.592, 1.364], [8.049, 7.649, 9.057], [3.931, 8.514, 5.461], [1.699, 6.266, 7.679], [3.718, 0.484, 8.228], [3.833, 6.204, 6.382], [7.998, 1.735, 0.616], [6.64, 6.704, 6.843], [7.821, 6.871, 1.007], [2.048, 7.794, 9.867], [4.668, 10.468, 3.551], [4.766, 6.493, 3.344], [1.958, 3.278, 8.506], [0.379, 9.836, 2.263], [7.329, 5.38, 3.269], [1.58, 6.14, 4.89], [8.422, 9.509, 0.291], [6.116, 10.295, 6.011], [3.646, 10.172, 10.593], [1.273, 0.973, 8.95], [1.652, 3.25, 1.063], [10.367, 8.073, 8.039], [2.804, 0.926, 2.147], [5.166, 4.547, 8.167], [7.372, 4.411, 9.714], [9.273, 4.254, 1.149]], "Zr": [[10.477, 9.817, 6.735], [8.036, 7.233, 2.933], [7.647, 10.204, 4.551], [1.854, 4.096, 4.736], [6.62, 8.337, 10.506], [9.0, 5.583, 10.426], [7.408, 0.084, 7.658], [2.373, 1.632, 7.269]]}}, "structure_relaxed_by_dft": {"cubic_cell_side_angstrom": 10.639, "positions_angstrom": {"Al": [[9.546, 8.873, 9.614], [9.573, 4.04, 7.452], [7.875, 4.741, 4.89], [4.517, 10.134, 5.276], [10.633, 6.251, 4.188], [10.391, 9.08, 3.706], [9.558, 3.63, 2.7], [1.212, 1.751, 2.081], [6.572, 1.851, 1.908], [7.899, 2.691, 9.772], [0.721, 6.694, 9.099], [4.156, 10.136, 1.767], [6.344, 4.905, 7.009], [2.142, 4.894, 0.577]], "Hf": [[5.018, 0.852, 9.762], [0.648, 2.68, 9.925], [3.682, 1.713, 3.742], [5.392, 4.404, 3.012], [1.073, 8.194, 1.158], [9.973, 1.899, 4.984], [5.273, 4.499, 10.338], [4.079, 7.061, 1.508], [3.16, 4.838, 7.879], [8.604, 7.154, 7.173], [2.237, 7.571, 6.207], [9.198, 0.269, 1.515], [2.19, 9.796, 9.297], [5.323, 6.984, 5.204]], "O": [[10.207, 7.282, 10.481], [7.675, 0.812, 2.934], [6.842, 1.689, 8.742], [0.121, 1.308, 0.653], [10.284, 7.361, 2.866], [5.347, 6.709, 10.479], [9.215, 10.305, 8.416], [1.855, 9.299, 7.287], [5.462, 0.717, 1.121], [10.123, 1.93, 2.843], [0.493, 8.36, 5.203], [3.265, 5.133, 9.844], [5.999, 4.841, 5.23], [9.485, 2.978, 8.917], [1.538, 2.2, 3.995], [3.523, 3.833, 3.71], [10.623, 3.568, 6.119], [8.323, 1.119, 6.027], [8.483, 8.991, 6.313], [0.154, 4.636, 3.466], [9.673, 5.642, 8.211], [0.442, 9.582, 10.348], [8.602, 3.324, 4.181], [0.619, 1.028, 6.405], [0.631, 5.04, 10.094], [9.045, 6.235, 5.084], [9.874, 10.479, 4.692], [2.928, 3.459, 6.314], [3.475, 0.87, 5.576], [8.67, 9.198, 3.037], [5.581, 2.392, 3.41], [2.91, 8.714, 1.932], [6.747, 8.175, 4.299], [7.975, 4.292, 6.701], [2.046, 6.378, 1.523], [6.192, 9.78, 9.078], [4.532, 2.708, 9.989], [4.172, 4.94, 1.435], [5.446, 8.682, 1.496], [6.285, 3.59, 1.361], [8.043, 7.644, 9.053], [3.935, 8.505, 5.466], [1.691, 6.266, 7.67], [3.714, 0.471, 8.229], [3.833, 6.202, 6.387], [7.995, 1.732, 0.611], [6.648, 6.68, 6.84], [7.815, 6.86, 0.995], [2.059, 7.791, 9.864], [4.673, 10.458, 3.554], [4.777, 6.485, 3.339], [1.953, 3.277, 8.506], [0.388, 9.849, 2.28], [7.341, 5.378, 3.266], [1.597, 6.138, 4.874], [8.42, 9.49, 0.3], [6.101, 10.299, 6.015], [3.649, 10.157, 10.59], [1.27, 0.969, 8.947], [1.653, 3.248, 1.068], [10.36, 8.062, 8.041], [2.816, 0.924, 2.134], [5.157, 4.544, 8.161], [7.357, 4.408, 9.699], [9.268, 4.23, 1.125]], "Zr": [[10.468, 9.822, 6.738], [8.015, 7.241, 2.913], [7.622, 10.205, 4.544], [1.846, 4.096, 4.732], [6.607, 8.331, 10.486], [8.998, 5.576, 10.399], [7.401, 0.089, 7.646], [2.373, 1.633, 7.267]]}}, "run_times": ["melt and quench on the learned potential PET-MAD-S 1.6 (with VASP's single points, to correct its pressure), 6 runs (96 to 104 atoms): 6,389 to 7,214 s each on 4 vCPUs (AMD EPYC).", "r²SCAN+rVV10 relaxation in VASP, 6 runs (96 to 104 atoms): 218 to 773 s each on 16 vCPUs (AMD EPYC, Intel Xeon).", "r²SCAN response to a field in VASP, 4 runs (101 to 104 atoms): 828 to 1,906 s each on 16 vCPUs (AMD EPYC, Intel Xeon).", "r²SCAN+rVV10 force constants in VASP, 4 runs (101 to 104 atoms): 491 to 774 s each on 16 vCPUs (AMD EPYC).", "r²SCAN+rVV10 elastic constants in VASP, 6 runs (96 to 104 atoms): 729 to 1,468 s each on 16 vCPUs (AMD EPYC, Intel Xeon).", "HSE06 levels in VASP, 4 runs (101 to 104 atoms): 142 to 262 s each on 16 vCPUs (AMD EPYC, Intel Xeon).", "r²SCAN optical spectrum in VASP, 4 runs (101 to 104 atoms): 439 to 1,063 s each on 16 vCPUs (AMD EPYC, Intel Xeon)."]}